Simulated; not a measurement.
{"formula": "CaMg2Zn10", "space_group": "Fmmm", "property": "orbital make-up of the electronic states", "method": {"name": "r²SCAN, with Löwdin's projections of the states", "program": "our DFT code", "known_error": "In our tests on 61 crystals, our DFT code and VASP agreed within 0.05 eV on a centre and 1 point on a share nine times in ten, but another choice of orbitals often changes a share by 10 to 60% of itself, and typically moves a centre by 0.1 eV, or by 0.3 for an early metal's d and 0.7 for a metal's p."}, "notes": ["Our DFT code projects the states on free atoms' orbitals, made orthogonal by Löwdin's method, and our own script averages over energy, so counts and shares are approximate.", "A shell's centre is the mean energy of the middle 80% of its filled states, over all its element's atoms, and its marks are the means around their 10% and 90% points. Its count includes its share of the bonds, so a formally empty shell has one too.", "In our tests against measurement (in arXiv:1505.05245 and arXiv:2007.11150), r²SCAN put the d states of Zn and Cd 1.6 to 3.2 eV too high.", "Energies are from the Fermi level, and states are counted down to −17 eV. A shell may have gaps between its marks, so its centre is a mean and needn't be a level. Weight in a distant band can pull a mark far out, and the centre too.", "Densities of states are of both spins, and are converged to about 5%, except beside narrow peaks and in dips. Those at the Fermi level are averaged over about 0.1 eV, so beside a steep edge they take in its tail.", "The empty d shell of Ca is projected on for the shares, and not for the counts.", "The d shell of Ca is wide enough to take in part of the neighbours' states, so its weight at the Fermi level can be too high."], "caution": "Some of these results are doubtful; see the notes after them.", "structure": {"cell": {"a": 5.462, "b": 12.302, "c": 12.887}, "sites": [["Ca", "4a", 0, 0, 0], ["Mg", "8d", 0.25, 0, 0.25], ["Zn", "8e", 0.25, 0.25, 0], ["Zn", "16m", 0, 0.1101, 0.396], ["Zn", "16m", 0, 0.1845, 0.1719]], "relaxed_in": "r²SCAN", "starting_structure": "a calculated one from the Alexandria database"}, "values": {"filled_shells": {"Zn 3d": {"electrons_per_atom": 10.0, "centre_eV": -7.6, "lower_mark_eV": -8.2, "upper_mark_eV": -7.1}}, "states_at_the_fermi_level_per_eV_per_atom": 0.29, "mean_states_per_eV_per_atom_in_ranges_from_the_fermi_level": {"−1.5 to 0 eV": 0.33, "−0.3 to 0 eV": 0.35, "0 to 0.3 eV": 0.26, "0 to 1.5 eV": 0.25}, "shares_at_the_fermi_level_percent": {"Ca 3d": 19, "Zn 3d": 2, "the rest": 79}, "states_at_the_fermi_level_per_eV_per_atom_of_its_element": {"Ca 3d": 0.73, "Zn 3d": 0.006}}, "ground_state": {"method": "r²SCAN", "program": "our DFT code", "energy_above_hull_meV_per_atom": 117, "magnetic_order": "none"}, "notes_on_the_results": {"notes": ["Within 1.5 eV of the Fermi level the density of states, per eV and atom and averaged over about 0.1 eV, is highest (0.38) at −0.25 eV. Within 1.5 eV of the Fermi level it is lowest (0.23) at +1.15 eV.", "The rest of the states lies in shells that aren't named, such as most elements' outer s, or in no orbital, as between the atoms. At the Fermi level it is so large that the named shells are a poor description. Most metals' empty p shells aren't projected on, so their neighbours' counts and shares take in part of that weight."]}, "run_times": {"this_property": ["Our DFT code, r²SCAN single point with density of states, 2 runs (13 atoms, 8×8×8 k-mesh, 14×14×14 k-mesh for the density of states): 26 s to 2.6 min each on 16 vCPUs.", "Of these, the runs added for the analysis of the shells (methods run: r²SCAN) used 6.9 vCPU-minutes.", "Of these, the runs added for the analysis of the Fermi level (methods run: r²SCAN) used 42 vCPU-minutes.", "A calculation may also rest on runs that weren't added for it."]}}